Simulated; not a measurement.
{"formula": "Cs4HgP2S8", "space_group": "P-1", "property": "electric field gradients and quadrupole couplings", "method": {"name": "r²SCAN+rVV10", "program": "dft", "known_error": "These runs use's own PAW data, which differ from the ground state's."}, "notes": ["The gradients are for atoms at rest. Vzz is the tensor's principal value of largest size. A coupling is the size of eQVzz/h, for the isotope's tabulated quadrupole moment Q (Stone, IAEA, INDC(NDS)-0833, 2021). A site's number counts its element's sites in the structure's order.", "Spin–orbit coupling is left out, which can move the gradients at and beside Hg. In our tests it moved some heavy elements' by next to nothing, and Bi's in Bi₂Se₃ by over half.", "We haven't compared a gradient at Hg with measurement, so the known error doesn't cover it.", "The remaining notes are on the crystal's structure and ground state.", "The gap in r²SCAN+rVV10 is typically 20 to 30% too narrow, by our tests."], "structure": {"cell": {"a": 6.888, "b": 7.074, "c": 9.521, "alpha": 98.54, "beta": 92.18, "gamma": 92.1}, "sites": [["Cs", "2i", 0.1957, 0.2586, 0.4723], ["Cs", "2i", 0.3775, 0.6805, 0.1628], ["Hg", "1a", 0, 0, 0], ["P", "2i", 0.2939, 0.7854, 0.7427], ["S", "2i", 0.1276, 0.5791, 0.8117], ["S", "2i", 0.1471, 0.0509, 0.789], ["S", "2i", 0.3057, 0.7631, 0.5286], ["S", "2i", 0.4413, 0.1854, 0.1572]], "relaxed_in": "r²SCAN+rVV10", "starting_structure": "a guess, made by putting other elements into another crystal's structure, and relaxing or resizing it with learned potentials"}, "values": {"sites": {"Cs1": {"Vzz_1e21_V_per_m2": -6.07, "asymmetry": 0.18, "isotope": "133Cs", "quadrupole_coupling_size_MHz": 0.503, "highest_NQR_line_MHz": 0.107}, "Cs2": {"Vzz_1e21_V_per_m2": -6.7, "asymmetry": 0.38, "isotope": "133Cs", "quadrupole_coupling_size_MHz": 0.556, "highest_NQR_line_MHz": 0.117}, "Hg": {"Vzz_1e21_V_per_m2": -71.4, "asymmetry": 0.22, "Vzz_axis": "towards a neighbouring S", "isotope": "201Hg", "quadrupole_coupling_size_MHz": 669, "highest_NQR_line_MHz": 337}, "P": {"Vzz_1e21_V_per_m2": 4.11, "asymmetry": 0.12}, "S1": {"Vzz_1e21_V_per_m2": 18.9, "asymmetry": 0.14, "isotope": "33S", "quadrupole_coupling_size_MHz": 31.8, "highest_NQR_line_MHz": 15.9}, "S2": {"Vzz_1e21_V_per_m2": -18.3, "asymmetry": 0.69, "isotope": "33S", "quadrupole_coupling_size_MHz": 30.7, "highest_NQR_line_MHz": 16.5}, "S3": {"Vzz_1e21_V_per_m2": 19.1, "asymmetry": 0.16, "isotope": "33S", "quadrupole_coupling_size_MHz": 32.1, "highest_NQR_line_MHz": 16.1}, "S4": {"Vzz_1e21_V_per_m2": 19.6, "asymmetry": 0.1, "isotope": "33S", "quadrupole_coupling_size_MHz": 32.8, "highest_NQR_line_MHz": 16.5}}}, "ground_state": {"method": "r²SCAN+rVV10", "program": "dft", "energy_above_hull_meV_per_atom": 0, "magnetic_order": "none"}, "run_times": {"this_property": ["r²SCAN+rVV10 single point with electric field gradients (15 atoms, 96 k-points): 49 s on 4 vCPUs (Intel Xeon)."]}}